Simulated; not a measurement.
{"formula": "AlNpF6", "space_group": "Fm-3m", "property": "band gap", "method": {"name": "HSE06, without phonons or spin–orbit coupling", "program": "dft", "known_error": "We have no test on such magnets, and in our tests on four magnetic dioxides of actinides HSE06 missed the measured gap by 0.3 eV on average."}, "notes": ["HSE06 with spin–orbit coupling isn't set up here for magnets.", "Spin–orbit coupling, which is left out, splits a partly filled f shell, and may change this gap markedly.", "The remaining notes are on the crystal's structure and ground state.", "A partly filled 5f shell has several states in r²SCAN, and a calculation can end in one that is up to 0.1 eV per atom above the lowest, with another gap and another ranking of the magnetic orders.", "The ground state's moments on neptunium are the spins alone, without the orbital moments that spin–orbit coupling brings. The real moments on neptunium, and their order, may be quite different, or they may vanish.", "r²SCAN puts the filled 5f levels of neptunium too high and the empty ones too low, so the real gap may be much wider than r²SCAN's, as it was by 1.5 to 2 eV in our tests of three dioxides.", "r²SCAN can choose the wrong magnetic order, or give one to a crystal that really has none."], "caution": "The crystal's structure or ground state is in some doubt; see the notes after the results.", "structure": {"cell": {"a": 8.245}, "sites": [["Al", "4a", 0, 0, 0], ["Np", "4b", 0.5, 0.5, 0.5], ["F", "24e", 0.2192, 0, 0]], "relaxed_in": "r²SCAN", "starting_structure": "a calculated one from the Alexandria database"}, "values": {"band_gap_eV": 3.7, "gap_type": null, "least_direct_gap_eV": null, "band_gap_with_spin_orbit_eV": null}, "ground_state": {"method": "r²SCAN", "program": "dft", "energy_above_hull_meV_per_atom": 113, "band_gap_eV": 1.8, "magnetic_order": "ferromagnetic", "kind_of_order_is_decided_in_this_method": false}, "notes_on_the_results": {"notes": ["Whether the gap is direct is left open, since the calculated cell, of 16 atoms, is nearly 2 copies of a smaller one, whose bands it folds together.", "The remaining notes are on the crystal's structure and ground state.", "The magnetic order is undecided, since the lowest states are too close to rank with confidence.", "A distortion to a lower symmetry strains the crystal by up to 2.4% and shifts atoms by up to 0.03 Å, which is averaged out in the structure that is given."]}, "run_times": {"this_property": ["HSE06 single point, with its SCF unconverged, 2 runs (16 atoms, 32 k-points, spin-polarised): 19 s to 2.3 min each on 16 vCPUs.", "PBEsol+U single point, 2 runs (16 atoms, 16 k-points, spin-polarised): 13 s to 1.7 min each on 4 vCPUs (Intel Xeon).", "PBEsol+U search for the lowest filling of the orbitals (16 atoms, 16 k-points, spin-polarised, light settings): 2.5 min on 4 vCPUs (Intel Xeon).", "HSE06 single point (16 atoms, 32 k-points, spin-polarised): 77 s on 16 vCPUs (Intel Xeon).", "Together these used 80 vCPU-minutes."]}}